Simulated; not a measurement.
{"formula": "Tl3UI2F6", "space_group": "C2/m", "property": "relaxed structure and formation energy", "method": {"name": "r²SCAN+U (U = 1 eV on uranium)", "program": "dft", "known_error": "On oxides and halides of Ce and uranium in our tests, it missed measured formation enthalpies by 0.04 eV per atom on average."}, "notes": ["The values with spin–orbit coupling rest on a further run, with no atom moved and the spins started along c. All the others leave it out.", "The hull is built from a list of measured and predicted phases of these elements, in the same method. Most of those were relaxed by a learned potential and then loosely by DFT, which in a few left the potential's cell as it was.", "The energies of the metals with a U, and of O₂, F₂ and Cl₂, each have a shift that is fitted to measured formation enthalpies.", "In our tests on fluorides of Cr and Co, the method favoured the metal's higher valence by about 0.2 eV per metal atom, which bears on the energy above the hull.", "A label such as Tl1 counts that element's sites, in the structure's order.", "Our list of phases has no other structure of this formula, so none was compared.", "The moments on uranium are the spins alone, without the orbital moment, which opposes the spin and is usually as large or larger. The real moments on uranium, and their order, may be quite different, or they may vanish.", "Uranium has no stable isotope, so this crystal is radioactive.", "The formation energy isn't corrected for spin–orbit coupling.", "In our tests on UO₂, CeO₂ and CeF₃, the gap in r²SCAN+U was about 1 to 3 eV too narrow (against the measured gaps in Chen and Kaltsoyannis, J. Phys. Chem. C 126, 11426, 2022; Lukens et al., Chemical Science, 2023; and Itoh et al., Journal of Luminescence, 2009).", "With spin–orbit coupling a gap in r²SCAN+U is usually too narrow, so it needn't be nearer the real one than the gap without.", "r²SCAN+U can choose the wrong magnetic order, or give one to a crystal that really has none."], "caution": "Some of these results are doubtful; see the notes after them.", "values": {"formation_energy_eV_per_atom": -2.43, "energy_above_hull_meV_per_atom": 53, "band_gap_eV": 1.26, "gap_is_direct": false, "least_direct_gap_eV": 1.28, "density_g_per_cm3": 5.42, "volume_Å3_per_atom": 31.15, "magnetic_order": "ferromagnetic", "kind_of_order_is_decided_in_this_method": false, "net_moment_μB_per_formula_unit": 1.0, "band_gap_with_spin_orbit_eV": 0.92, "dimensions_of_bonding": 3, "is_polar": false, "nearest_neighbours_Å": {"U–F": 2.07, "Tl–F": 2.87, "Tl–I": 3.4}, "neighbours": {"Tl1": "4 F at 2.87 Å and 2 I at 3.40 Å", "Tl2": "2 F at 3.00 Å (180° apart) and 4 I at 3.50 Å", "U": "6 F (4 at 2.07 and 2 at 2.11 Å) [UF₆ octahedron, angles 86 to 94°]", "I": "5 Tl (1 at 3.40 and 4 at 3.50 Å)", "F1": "1 U at 2.11 Å and 2 Tl at 3.00 Å", "F2": "1 U at 2.07 Å and 1 Tl at 2.87 Å"}, "lowest_mixture_of_other_formulas": [{"formula": "Tl2UF7", "space_group": "C2/c", "share_of_atoms": 0.417, "formation_energy_eV_per_atom": -3.069, "structure_is_from": "Alexandria"}, {"formula": "TlUF5", "space_group": "P2_1/c", "share_of_atoms": 0.292, "formation_energy_eV_per_atom": -3.477}, {"formula": "TlI", "space_group": "Cmcm", "share_of_atoms": 0.208, "formation_energy_eV_per_atom": -0.754, "structure_is_from": "the Materials Project"}, {"formula": "TlI3", "space_group": "Pnma", "share_of_atoms": 0.083, "formation_energy_eV_per_atom": -0.398, "structure_is_from": "the Materials Project"}], "energy_above_that_mixture_meV_per_atom": 53}, "structure": {"cell": {"a": 17.218, "b": 8.026, "c": 5.437, "beta": 95.86}, "sites": [["Tl", "2a", 0, 0, 0], ["Tl", "4f", 0.25, 0.25, 0.5], ["U", "2d", 0, 0.5, 0.5], ["I", "4i", 0.197, 0, 0.9836], ["F", "4i", 0.3805, 0, 0.5538], ["F", "8j", 0.0218, 0.3112, 0.7575]], "relaxed_in": "r²SCAN+U (U = 1 eV on uranium)", "before_relaxation": {"source": "a calculated one from the Alexandria database", "space_group": "C2/m", "cell": {"a": 17.473, "b": 8.146, "c": 5.446, "beta": 94.69}, "sites": [["Tl", "2a", 0, 0, 0], ["Tl", "4f", 0.25, 0.25, 0.5], ["U", "2d", 0, 0.5, 0.5], ["I", "4i", 0.1965, 0, 0.9894], ["F", "4i", 0.3829, 0, 0.5713], ["F", "8j", 0.0245, 0.3127, 0.7549]]}}, "notes_on_the_results": {"notes": ["DFT reaches this structure both by itself and after a learned potential has taken the relaxation's first steps. No distortion of lower symmetry was looked for, except any that an order of spins or orbitals brings, so the crystal may be unstable against one.", "The lowest orders that were compared lie within 1 meV per magnetic atom of each other, so in this method the crystal would order only below about 10 K, if at all, unless other pairs of spins couple more strongly.", "Through its 2 I and 4 F, Tl1 shares corners with 8 Tl (Tl–I–Tl 99 to 111°) and 4 U. Through its 4 I and 2 F, Tl2 shares faces with 2 Tl, edges with 2 Tl, and corners with 8 Tl (Tl–I–Tl 99 to 150°) and 2 U. Through its 6 F, U shares corners with 8 Tl.", "The formation energy is relative to hcp Tl, uranium's fitted energy, solid I₂ and F₂'s fitted energy.", "The magnetic order is undecided, since the lowest states are too close to rank with confidence.", "Occupations of the f shells' natural orbitals, out of 1 for each spin, with U = 1 eV on uranium: U, majority 0.99, 0.21, 0.20, 0.19, 0.08, 0.07 × 2 and minority 0.17, 0.15 × 2, 0.07 × 3, 0.00. These 5f orbitals are found without spin–orbit coupling, which would mix them, so the real states are combinations of them.", "The electrons with a U may settle in several states, and this is the lowest that a search found in this cell.", "The band gap runs from the top of the valence bands at the zone-boundary point k = (1, 0, −0.5) in the minority spin to the bottom of the conduction bands at the zone-boundary point k = (0, 0, 0.5) in the other. The least direct gap within one spin lies at the zone-boundary point k = (1, 0, −0.5). Here k is in the reciprocal axes of the conventional cell."]}, "run_times": {"relaxation_and_ground_state": ["The learned potential PET-OMat, first guess at the structure, which DFT may not use (12 atoms): 7 s on 4 vCPUs (Intel Xeon).", "r²SCAN+U single point, 13 runs: from 11 s (12 atoms, 16 k-points, spin-polarised, light settings) to 2.9 min (12 atoms, 48 k-points, spin-polarised, light settings) on 4 vCPUs, summing to 17 min.", "r²SCAN+U single point, 4 runs (24 atoms, spin-polarised, light settings): from 24 s (15 k-points) to 55 s (24 k-points) on 16 vCPUs (Intel Xeon), summing to 2.2 min.", "r²SCAN+U search for the lowest filling of the orbitals, 3 runs (12 atoms, 9 k-points, spin-polarised, light settings): 20 s to 2.4 min each on 4 vCPUs (Intel Xeon), summing to 5.0 min.", "r²SCAN+U relaxation, 5 runs (spin-polarised): from 37 s (12 atoms, 16 k-points, 4 steps) to 3.8 min (24 atoms, 60 k-points, 2 steps) on 16 vCPUs (Intel Xeon), summing to 10 min.", "r²SCAN+U single point with band energies, 2 runs (12 atoms, 120 k-points, spin-polarised): 31 s (bands at 23 k-points) and 47 s (bands at 64 k-points) on 16 vCPUs (Intel Xeon).", "r²SCAN+U single point with band energies (12 atoms, 16 k-points, bands at 12 k-points, spin-polarised): 18 s on 4 vCPUs (AMD EPYC).", "r²SCAN+U+SOC single point with band energies, 2 runs (12 atoms, 16 k-points): 30 s (bands at 12 k-points) and 3.5 min (with a search for the band edges over many further k-points) on 16 vCPUs (AMD EPYC).", "Together these used 6.2 vCPU-hours."]}}